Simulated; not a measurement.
{"formula": "SrLa2Y", "space_group": "R-3m", "property": "Bader charges", "method": {"name": "r²SCAN, with Bader's analysis of the density", "program": "our DFT code", "known_error": "In our tests on over 100 crystals, our DFT code's and VASP's mean charges of an element differed by 0.01 e in the median, and by about 0.3 e at most, in perchlorates, where our DFT code's match a calculation with all the electrons."}, "notes": ["A Bader charge is not an oxidation state: in a salt it's usually smaller, and in an alloy it also counts how the atoms share the space.", "Our own script averages the atoms' charges, and gives any maximum of the density on a bond between two like atoms of a non-metal or metalloid to those atoms."], "caution": "Some of these results are doubtful; see the notes after them.", "structure": {"cell": {"a": 3.823, "c": 38.467}, "sites": [["Sr", "3a", 0, 0, 0], ["La", "6c", 0, 0, 0.2429], ["Y", "3b", 0, 0, 0.5]], "relaxed_in": "r²SCAN", "starting_structure": "a calculated one from the Alexandria database"}, "values": {"mean_charges_e": null}, "ground_state": {"method": "r²SCAN", "program": "our DFT code", "energy_above_hull_meV_per_atom": 97, "magnetic_order": "ferromagnetic", "kind_of_order_is_decided_in_this_method": false}, "notes_on_the_results": {"notes": ["A run for this analysis departs from the ground state's: a moment differs by 0.64 μB. So one of the two isn't converged, or they are in different states. For that reason its figures, which follow, don't count as the crystal's values.", "Bader charges, in e, as each element's mean: Sr +0.67, La −0.39 and Y +0.11.", "The atoms' regions have mean volumes, in Å³, of: Sr 31.9, La 48.0 and Y 34.4.", "The remaining notes are on the crystal's structure and ground state.", "The magnetic order is undecided, since a rougher run with opposed spins, which are slight within the atomic spheres, ended near or below parallel spins and wasn't followed up. DFT often gives a metal weak moments that the real one lacks, so this one's may not be real."]}, "run_times": {"this_property": ["Our DFT code, r²SCAN single point with Bader charges, 2 runs (4 atoms, 1,568 k-points, spin-polarised): 56 to 59 s each on 16 vCPUs (AMD EPYC)."]}}